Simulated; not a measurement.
{"formula": "TaV2", "space_group": "Fd-3m", "property": "relaxed structure and ground state", "method": {"name": "OFR2", "program": "VASP 6.6.1", "in_general": "The crystal is relaxed with density functional theory in VASP, a plane-wave PAW code, using OFR2, a meta-GGA functional that takes the density's Laplacian in place of the orbitals' kinetic energy, with spin. DFT starts from a learned potential's guess (PET-MAD or PET-OMat) where that lies near the starting structure, and from the starting structure too where the guess goes far. A few collinear magnetic orders are tried wherever a moment survives, and the relaxation keeps the starting symmetry unless such an order lowers it. All this is at 0 K, for perfectly ordered crystals, without zero-point energy, spin–orbit coupling, a Hubbard U or long-range dispersion forces. VASP gives the energies, forces and stresses, and our own optimiser moves the atoms and the cell, with the stress corrected for the finite cutoff. In our tests 14 of 17 magnets with up to four atoms gave a result, for 4 to 38 core-hours each, and most larger ones hadn't after three hours on 16 CPUs. Its stress missed its energy's slope by enough to move the volumes of elemental H, Mn and Fe by 4 to 5%, and its forces on Zr were noisy by up to 0.08 eV/Å. Two elements that it doesn't take here converged in it to energies that seem too low by over 0.1 eV per atom, and a compound could do the same.", "caveats": ["In our tests this functional took one or more elements, which it isn't run on, to energies that seem too low by over 0.1 eV per atom. A compound could do the same."]}, "structure": {"origin_choice": 2, "cell": {"a": 7.07}, "sites": [["Ta", "8a", 0.125, 0.125, 0.125], ["V", "16d", 0.5, 0.5, 0.5]], "relaxed_in": "OFR2", "starting_structure": "a measured one from the Crystallography Open Database", "before_relaxation": {"space_group": "Fd-3m", "origin_choice": 2, "cell": {"a": 7.16}, "sites": [["Ta", "8a", 0.125, 0.125, 0.125], ["V", "16d", 0.5, 0.5, 0.5]]}}, "values": {"volume_Å3_per_atom": 14.72, "density_g_per_cm3": 10.63, "formation_energy_eV_per_atom": -0.11, "band_gap_eV": 0.0, "magnetic_order": "none"}, "measured": ["Measured at an unlisted temperature: a = 7.160 Å (Vestnik Moskovskogo Universiteta, Khimiya 11, 696, 1970; COD 1527465). The relaxed volume is 3.7% smaller."], "notes_on_the_results": {"notes": ["Relaxed TaV₂: space group Fd-3m, 6 atoms in the primitive cell, 14.72 Å³ per atom, 10.63 g/cm³", "Neighbours: Ta has 12 V at 2.93 Å and 4 Ta at 3.06 Å. V has 6 V at 2.50 Å and 6 Ta at 2.93 Å [icosahedron].", "Formation energy: −0.110 eV per atom, from bcc Ta (space group Im-3m) and bcc V (space group Im-3m).", "Magnetism: no moments. No lower state came from starting with parallel or opposed spins. The relaxation ended with a net 0.09 μB in its cell of 6 atoms, which counts as only a trace, so the final run had no spin.", "Band gap (OFR2): none, so it is a metal. The density of states at the Fermi level, averaged over about 0.1 eV, is 1.80 per eV per atom."]}, "run_times": {"this_calculation": ["VASP, OFR2 single point, 9 runs (6 atoms): from 80 s (432 k-points, light settings) to 13 min (7×7×7 k-mesh, spin-polarised, light settings) on 4 vCPUs (AMD EPYC), summing to 35 min.", "VASP, OFR2 single point, 3 runs (12 atoms, spin-polarised, light settings): from 5.0 min (216 k-points) to 14 min (256 k-points) on 16 vCPUs, summing to 24 min.", "The learned potential PET-OMat, finite-difference Hessian to precondition DFT's relaxation, 3 runs (6 atoms): 7 to 9 s each on 4 vCPUs (AMD EPYC), summing to 24 s.", "VASP, OFR2 relaxation, 3 runs (6 atoms): from 3.5 min (8×8×8 k-mesh, 3 steps) to 16 min (6×6×6 k-mesh, spin-polarised, 3 steps) on 16 vCPUs, summing to 34 min.", "VASP, OFR2 single point with band energies (6 atoms, 8×8×8 k-mesh, bands at 68 k-points): 4.7 min on 4 vCPUs (AMD EPYC).", "Together these used 18 vCPU-hours."]}}